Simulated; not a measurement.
{"formula": "CdP3", "space_group": "Pmmn", "property": "relaxed structure and formation energy", "method": {"name": "r²SCAN", "program": "dft", "known_error": "On compounds other than oxides and halides in our tests, it missed measured formation enthalpies by 0.06 eV per atom and volumes by 1.6% on average. Its competing phases and elements may have used any of our builds. Put on one zero, their energies agreed within 0.13 meV per atom in nine of ten, but about one magnetic run in fifty ended in another state."}, "notes": ["A learned potential took the relaxation's first steps, and DFT finished it. No distortion of lower symmetry was looked for, except any that an order of spins or orbitals brings, so the crystal may be unstable against one.", "The hull is built from a list of measured and predicted phases of these elements, in the same method. Most of those were relaxed by a learned potential and then loosely by DFT, which in a few left the potential's cell as it was.", "The states at the Fermi level are averaged over about 0.1 eV.", "A label such as P1 counts that element's sites, in the structure's order.", "The formation energy is relative to hcp Cd and black P (measured enthalpies usually start from red P or else from white P, which lies higher).", "Our list of phases has no other structure of this formula, so none was compared."], "structure": {"origin_choice": 2, "cell": {"a": 4.297, "b": 7.48, "c": 5.281}, "sites": [["Cd", "2a", 0.25, 0.25, 0.0746], ["P", "2b", 0.25, 0.75, 0.191], ["P", "4e", 0.25, 0.5017, 0.4123]], "relaxed_in": "r²SCAN", "before_relaxation": {"source": "a calculated one from the Alexandria database", "space_group": "Pmmn", "origin_choice": 2, "cell": {"a": 4.302, "b": 7.512, "c": 5.355}, "sites": [["Cd", "2a", 0.25, 0.25, 0.0737], ["P", "2b", 0.25, 0.75, 0.1937], ["P", "4e", 0.25, 0.501, 0.4126]]}}, "values": {"formation_energy_eV_per_atom": -0.085, "energy_above_hull_meV_per_atom": 80, "cohesive_energy_eV_per_atom": 2.89, "band_gap_eV": 0.0, "states_at_fermi_level_per_eV_per_atom": 0.09, "unenhanced_sommerfeld_coefficient_mJ_per_K2_per_mol_of_atoms": 0.21, "density_g_per_cm3": 4.02, "volume_Å3_per_atom": 21.22, "magnetic_order": "none", "dimensions_of_bonding": 3, "is_polar": false, "nearest_neighbours_Å": {"P–P": 2.19, "Cd–P": 2.57}, "neighbours": {"Cd": "4 P (2 at 2.57 and 2 at 2.59 Å) [CdP₄ tetrahedron, angles 93 to 114°]", "P1": "2 P at 2.19 Å (116° apart) and 2 Cd at 2.57 Å", "P2": "3 P (1 at 2.19 and 2 at 2.34 Å) and 1 Cd at 2.59 Å"}, "lowest_mixture_of_other_formulas": [{"formula": "CdP4", "space_group": "P2_1/c", "share_of_atoms": 0.625, "formation_energy_eV_per_atom": -0.142, "structure_is_from": "the Materials Project"}, {"formula": "CdP2", "space_group": "P4_12_12", "share_of_atoms": 0.375, "formation_energy_eV_per_atom": -0.203, "structure_is_from": "the Materials Project"}], "energy_above_that_mixture_meV_per_atom": 80}, "notes_on_the_results": {"notes": ["Through its 4 P, Cd shares corners with 2 Cd (Cd–P–Cd 114°).", "No moments survive from a start with parallel spins."]}, "run_times": {"relaxation_and_ground_state": ["The learned potential PET-MAD, first guess at the structure, which DFT may not use (8 atoms): 19 s on 4 vCPUs (AMD EPYC).", "r²SCAN single point, 4 runs (8 atoms): from 9 s (180 k-points, light settings) to 15 s (72 k-points, spin-polarised) on 4 vCPUs (Intel Xeon), summing to 51 s.", "r²SCAN relaxation (8 atoms, 224 k-points, 7 steps): 12 s on 16 vCPUs (Intel Xeon).", "r²SCAN single point with band energies (8 atoms, 280 k-points, bands at 240 k-points): 10 s on 16 vCPUs (Intel Xeon).", "Together these used 11 vCPU-minutes."]}}